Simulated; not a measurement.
{"formula": "AgCd2GaS4", "space_group": "Pmn2_1", "property": "point defect", "of": {"defect": "Sr on Ag's site"}, "method": {"name": "r²SCAN supercell at one k-point, searched from several starting structures in PBEsol, corrected for its size, and set against HSE06's band edges", "program": "VASP 6.6.1, with our DFT code for the band edges and the permittivity, and pydefect 0.10.1 for the correction", "known_error": "Twenty donors' levels were 0.15 eV from measured ones on average, but the seven deeper than 0.1 eV were 0.4 off and the worst 1.4; formation energies were 0.5 eV off for Schottky and Frenkel pairs, nearly all in halides, and a like calculation of neutral oxygen vacancies was 0.8 eV off."}, "notes": ["Charges from +1 to −1 were calculated, in a supercell of 48 atoms whose images lie 9.6 Å apart. There, at one mean-value k-point, away from Γ, VASP relaxed seven defect structures with PBEsol, and then, with r²SCAN, the best at each charge that the defect held. A relaxation stops, often at its first step in the second functional, once it is predicted to gain under 4 meV more in the first or 8 meV in the second, and that gain is counted. One that runs out of steps may have up to 50 meV left. The size correction (after Kumagai and Oba) uses a static permittivity of 8.8 to 9.2 by axis.", "A DX centre isn't ruled out, since the search has missed that deep state of charge −1 in other such donors. Only the nearest neighbours are listed, so longer bonds may be left out.", "The remaining notes are on the crystal's structure and ground state.", "r²SCAN puts Cu's and Ag's filled d levels too high, so such a compound's gap is typically 0.6 to 1.1 eV too narrow, and can close."], "structure": {"cell": {"a": 8.178, "b": 6.926, "c": 6.631}, "sites": [["Ag", "2a", 0, 0.1596, 0], ["Cd", "4b", 0.2472, 0.3239, 0.496], ["Ga", "2a", 0, 0.8228, 0.4998], ["S", "2a", 0, 0.1338, 0.6146], ["S", "2a", 0, 0.8201, 0.1557], ["S", "4b", 0.2324, 0.6749, 0.6125]], "relaxed_in": "r²SCAN", "starting_structure": "a measured one from the Crystallography Open Database"}, "values": {"host_band_gap_eV": 2.22, "stable_charges": [1, 0], "further_charges_may_be_stable": true, "transition_levels": [{"charges": "+1/0", "above_valence_band_eV": 2.19, "below_conduction_band_eV": 0.03, "kind": "shallow donor"}], "formation_energy_with_fermi_level_at_valence_band_top_eV": {"+1": -0.2, "0": 1.99}, "formation_energy_with_fermi_level_in_mid_gap_eV": 0.91, "growth_for_these_energies": {"favours_the_defect": "most", "chemical_potentials_from_elements_at_0_K_eV": {"Sr": -4.57, "Ag": 0.0}, "in_equilibrium_with": ["elemental Ag", "solid CdS from the Materials Project", "solid SrGa₂S₄ from the Materials Project"]}}, "ground_state": {"method": "r²SCAN", "program": "our DFT code", "energy_above_hull_meV_per_atom": 0, "magnetic_order": "none"}, "notes_on_the_results": {"notes": ["Aligned by the mean electrostatic potential, HSE06's valence-band top lies 0.45 eV below r²SCAN's, and its conduction-band bottom 0.21 eV above r²SCAN's, whose gap is 1.57 eV with the supercell's settings. Unless it is said below, a deep level stays put while those edges move, so its depth changes by that edge's shift.", "The level (+1/0) is shallow: no deeper state of its electron was found by a search that began in PBEsol, and a hydrogen-like model with a calculated band mass of 0.18 free-electron masses binds it by roughly 0.03 eV.", "At a charge of +1, it has 4 S at 2.80 to 2.88 Å, where Ag had 4 S at 2.57 Å, and lies 0.3 Å off the site.", "With the Fermi level less than 0.20 eV above the valence-band top its energy is below zero, so it would form until it had pushed the Fermi level back."]}, "run_times": {"this_property": ["Our DFT code, r²SCAN single point (16 atoms, 36 k-points): 11 s on 4 vCPUs (AMD EPYC).", "Our DFT code, HSE06 single point (16 atoms, 36 k-points): 1.9 min on 16 vCPUs (AMD EPYC).", "Our DFT code, r²SCAN single point with band energies (16 atoms, 54 k-points, bands at 4 k-points): 26 s on 4 vCPUs (AMD EPYC).", "Our DFT code, r²SCAN DFPT Γ-point phonons, permittivity and Born charges with their ground state (16 atoms, 48 k-points, 180-point k-mesh for the density and further k-points of its own for the field's response): 3.2 min on 16 vCPUs (AMD EPYC).", "pydefect, finite-size charge corrections, 7 runs: 2 to 3 s each on 4 vCPUs (AMD EPYC), summing to 18 s.", "Its runs, timed or not, include those on the perfect crystal, and any on an element, but not those behind its hull of competing phases."]}}